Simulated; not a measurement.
{"formula": "MgIrSi", "space_group": "Pnma", "property": "orbital make-up of the electronic states", "method": {"name": "r²SCAN, with Löwdin's projections of the states", "program": "our DFT code", "known_error": "In our tests on 61 crystals, our DFT code and VASP agreed within 0.05 eV on a centre and 1 point on a share nine times in ten, but another choice of orbitals often changes a share by 10 to 60% of itself, and typically moves a centre by 0.1 eV, or by 0.3 for an early metal's d and 0.7 for a metal's p."}, "notes": ["Our DFT code projects the states on free atoms' orbitals, made orthogonal by Löwdin's method, and our own script averages over energy, so counts and shares are approximate.", "A shell's centre is the mean energy of the middle 80% of its filled states, over all its element's atoms, and its marks are the means around their 10% and 90% points. Its count includes its share of the bonds, so a formally empty shell has one too.", "Energies are from the Fermi level, and states are counted down to −12 eV, or −17 for Si 3p. A shell may have gaps between its marks, so its centre is a mean and needn't be a level. Weight in a distant band can pull a mark far out, and the centre too.", "Densities of states are of both spins, and are converged to about 5%, except beside narrow peaks and in dips. Those at the Fermi level are averaged over about 0.1 eV, so beside a steep edge they take in its tail.", "The rest of the states lies in shells that aren't named, such as most elements' outer s, or in no orbital, as between the atoms. Most metals' empty p shells aren't projected on, so their neighbours' counts and shares take in part of that weight.", "These states are calculated without spin–orbit coupling, which would split Ir 5d."], "values": {"filled_shells": {"Ir 5d": {"electrons_per_atom": 8.3, "centre_eV": -3.5, "lower_mark_eV": -5.9, "upper_mark_eV": -1.5}, "Si 3p": {"electrons_per_atom": 3.2, "centre_eV": -4.34, "lower_mark_eV": -6.6, "upper_mark_eV": -1.0}}, "states_at_the_fermi_level_per_eV_per_atom": 0.35, "mean_states_per_eV_per_atom_in_ranges_from_the_fermi_level": {"−1.5 to 0 eV": 0.36, "−0.3 to 0 eV": 0.39, "0 to 0.3 eV": 0.32, "0 to 1.5 eV": 0.2}, "shares_at_the_fermi_level_percent": {"Ir 5d": 40, "Si 3p": 37, "the rest": 23}, "states_at_the_fermi_level_per_eV_per_atom_of_its_element": {"Ir 5d": 0.41, "Si 3p": 0.39}}, "structure": {"cell": {"a": 6.585, "b": 4.016, "c": 6.973}, "sites": [["Mg", "4c", 0.0116, 0.25, 0.1696], ["Ir", "4c", 0.1582, 0.25, 0.5488], ["Si", "4c", 0.297, 0.25, 0.8683]], "relaxed_in": "r²SCAN", "starting_structure": "a calculated one from the Open Quantum Materials Database"}, "ground_state": {"method": "r²SCAN", "program": "our DFT code", "energy_above_hull_meV_per_atom": 0, "magnetic_order": "none"}, "notes_on_the_results": {"notes": ["Within 1.5 eV of the Fermi level the density of states, per eV and atom and averaged over about 0.1 eV, is highest (0.59) at the lower end of that range. Within 1.5 eV of the Fermi level it is lowest (0.11) at +1.15 eV."]}, "run_times": {"this_property": ["Our DFT code, r²SCAN single point with density of states (12 atoms, 270 k-points, 1,600-point k-mesh for the density of states): 25 s on 16 vCPUs (AMD EPYC)."]}}